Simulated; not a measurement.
{"formula": "Zn2InSbO6", "space_group": "R3", "property": "Raman spectrum", "method": {"name": "harmonic modes at Γ, from force constants, Born charges and Raman tensors by perturbation theory in r²SCAN, with Placzek's formula for a powder's areas at 532 nm and 300 K, off resonance", "program": "The DFT code, with our own scripts for the modes, their symmetries and their areas", "known_error": "In our tests on 40 insulators, half of 110 measured Raman lines were met within 1.4%, and nine in ten within 7%; the line of largest area was the one that is measured strongest in 8 of 10 crystals (whose spectra we took from memory), and no efficiency was set against a measured one."}, "notes": ["Strongest means of largest area. Widths aren't calculated, and a narrow line may stand taller.", "Only a few kinds of bond are examined in naming a mode's motion, so it may also stretch others.", "Polar modes are given at their transverse frequencies, with only the Raman area that is scattered within about 15 cm⁻¹ of those. Their longitudinal and oblique waves scatter at other frequencies, and are left out of the lines, the total and the shares.", "Stability away from Γ wasn't calculated.", "The values leave out spin–orbit coupling.", "The remaining notes are on the crystal's structure and ground state.", "The gap of an oxide of Zn, Cd, In or tetravalent Sn in r²SCAN is often half the real one."], "caution": "Some of these results are doubtful; see the notes after them.", "values": {"lines_allowed_by_symmetry": 18, "strongest_line_cm-1": 701, "strongest_line_percent_of_area": 37, "strongest_line_efficiency_1e-9_per_cm_per_sr": 110, "total_efficiency_1e-9_per_cm_per_sr": 310, "lines": [{"frequency_cm-1": 106, "symmetry": "A", "area_percent_of_strongest": "<1", "kinetic_energy_and_motion": "Zn 77%"}, {"frequency_cm-1": 132, "symmetry": "A", "area_percent_of_strongest": 4, "kinetic_energy_and_motion": "Zn 71%, O 15%; stretches Zn–O"}, {"frequency_cm-1": 149, "symmetry": "E", "area_percent_of_strongest": 23, "kinetic_energy_and_motion": "Zn 57%, O 37%; stretches Zn–O"}, {"frequency_cm-1": 184, "symmetry": "E", "area_percent_of_strongest": "<1", "kinetic_energy_and_motion": "Zn 45%, In 42%"}, {"frequency_cm-1": 198, "symmetry": "A", "area_percent_of_strongest": 12, "kinetic_energy_and_motion": "In 50%, O 36%"}, {"frequency_cm-1": 217, "symmetry": "E", "area_percent_of_strongest": 7, "kinetic_energy_and_motion": "O 39%, Zn 26%, In 20%"}, {"frequency_cm-1": 255, "symmetry": "E", "area_percent_of_strongest": 3, "kinetic_energy_and_motion": "O 76%, Sb 16%"}, {"frequency_cm-1": 298, "symmetry": "E", "area_percent_of_strongest": 3, "kinetic_energy_and_motion": "O 48%, Zn 27%, Sb 20%"}, {"frequency_cm-1": 307, "symmetry": "A", "area_percent_of_strongest": 18, "kinetic_energy_and_motion": "Sb 47%, O 38%"}, {"frequency_cm-1": 397, "symmetry": "A", "area_percent_of_strongest": 6, "kinetic_energy_and_motion": "O 96%"}, {"frequency_cm-1": 412, "symmetry": "E", "area_percent_of_strongest": 12, "kinetic_energy_and_motion": "O 85%; stretches Zn–O"}, {"frequency_cm-1": 444, "symmetry": "A", "area_percent_of_strongest": 44, "kinetic_energy_and_motion": "O 100%; stretches Zn–O"}, {"frequency_cm-1": 489, "symmetry": "E", "area_percent_of_strongest": 6, "kinetic_energy_and_motion": "O 94%; stretches Zn–O"}, {"frequency_cm-1": 527, "symmetry": "A", "area_percent_of_strongest": 18, "kinetic_energy_and_motion": "O 98%; stretches Zn–O"}, {"frequency_cm-1": 541, "symmetry": "E", "area_percent_of_strongest": 8, "kinetic_energy_and_motion": "O 99%; stretches Sb–O"}, {"frequency_cm-1": 611, "symmetry": "A", "area_percent_of_strongest": 5, "kinetic_energy_and_motion": "O 94%; stretches Sb–O"}, {"frequency_cm-1": 648, "symmetry": "E", "area_percent_of_strongest": 4, "kinetic_energy_and_motion": "O 96%; stretches Sb–O"}, {"frequency_cm-1": 701, "symmetry": "A", "area_percent_of_strongest": 100, "kinetic_energy_and_motion": "O 100%; stretches Sb–O"}], "optical_modes_by_where_symmetry_allows_them": {"Raman and infrared": "9A + 9E"}, "mean_electronic_permittivity": 4.3}, "structure": {"cell": {"a": 5.281, "c": 14.074}, "sites": [["Zn", "3a", 0, 0, 0], ["Zn", "3a", 0, 0, 0.4951], ["In", "3a", 0, 0, 0.218], ["Sb", "3a", 0, 0, 0.7113], ["O", "9b", 0.0022, 0.7089, 0.6197], ["O", "9b", 0.0271, 0.339, 0.7808]], "relaxed_in": "r²SCAN", "starting_structure": "a calculated one, made by putting other elements into a structure from the Materials Project or the Crystallography Open Database and relaxing it with the learned potential PET-OMat"}, "ground_state": {"method": "r²SCAN", "program": "dft", "energy_above_hull_meV_per_atom": 13, "magnetic_order": "none"}, "notes_on_the_results": {"notes": ["In the vibration at 701 cm⁻¹, with the largest move of an atom taken as 0.1 Å, the first-order changes of length include +0.08 to +0.10 Å for Sb–O (1.98 to 2.01 Å long, and changing most at 2.01), −0.04 to +0.01 Å for Zn–O (1.98 to 2.34 Å long, and changing most at 2.00) and −0.09 to −0.06 Å for In–O (2.12 to 2.22 Å long, and changing most at 2.12).", "For the three strongest lines, the sites with at least 15% of the kinetic energy are: O1 (59%) and O2 (41%) in the A line at 701 cm⁻¹; O2 (85%) in the A line at 444 cm⁻¹; Zn2 (29%), Zn1 (28%) and O1 (22%) in the E line at 149 cm⁻¹. An element's sites are numbered in the structure's order.", "With a least direct gap of only 1.94 eV in r²SCAN, the Raman strengths are rough, and in our test a gap of 1.2 eV gave ZnO the wrong strongest line. They grow fast as a gap narrows, so any error in the gap shows in them, and a laser of 2.33 eV that is near the real gap, or above it, gives other strengths, by resonance."]}, "run_times": {"this_property": ["r²SCAN DFPT Γ-point phonons, permittivity and Born charges with their ground state (10 atoms, 5×5×5 k-mesh, further k-points of its own for the field's response): 33 s on 16 vCPUs (AMD EPYC).", "r²SCAN DFPT Raman tensors and χ⁽²⁾ with their ground state (10 atoms, 5×5×5 k-mesh, 6×6×6 k-mesh for the density and further k-points of its own for the field's response): 2.7 min on 16 vCPUs (Intel Xeon).", "Together these used 51 vCPU-minutes."]}}